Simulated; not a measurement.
{"formula": "CaIn6Te10", "space_group": "C2", "property": "relaxed structure and formation energy", "method": {"name": "r²SCAN+rVV10", "program": "dft"}, "notes": ["A learned potential took the relaxation's first steps, and DFT finished it. No distortion of lower symmetry was looked for, except any that an order of spins or orbitals brings, so the crystal may be unstable against one.", "The values with spin–orbit coupling rest on a further run, with no atom moved. All the others leave it out.", "The hull is built from a list of measured and predicted phases of these elements, in the same method. Most of those were relaxed by a learned potential and then loosely by DFT, which in a few left the potential's cell as it was.", "A label such as In1 counts that element's sites, in the structure's order.", "The formation energy is relative to fcc Ca, fcc In and trigonal Te.", "Our list of phases has no other structure of this formula, so none was compared.", "The gap in r²SCAN+rVV10 is typically 20 to 30% too narrow, by our tests.", "With spin–orbit coupling a gap in r²SCAN+rVV10 is usually too narrow, so it needn't be nearer the real one than the gap without."], "caution": "Some of these results are doubtful; see the notes after them.", "values": {"formation_energy_eV_per_atom": -0.591, "energy_above_hull_meV_per_atom": 6, "cohesive_energy_eV_per_atom": 3.13, "band_gap_eV": 1.33, "gap_is_direct": true, "least_direct_gap_eV": 1.33, "density_g_per_cm3": 5.41, "volume_Å3_per_atom": 36.23, "magnetic_order": "none", "formation_energy_with_spin_orbit_eV_per_atom": -0.586, "band_gap_with_spin_orbit_eV": 1.18, "least_direct_gap_with_spin_orbit_eV": 1.2, "dimensions_of_bonding": 3, "is_polar": true, "nearest_neighbours_Å": {"In–Te": 2.74, "Ca–Te": 3.22}, "neighbours": {"Ca": "6 Te at 3.22 to 3.38 Å", "In1, In2, In3, In4, In5 and In6": "4 Te at 2.74 to 2.89 Å [InTe₄ tetrahedron, angles 94 to 124°]", "Te1 and Te2": "2 In at 2.82 to 2.83 Å (89 to 112° apart) and 2 Ca at 3.33 to 3.38 Å", "Te3": "2 In at 2.74 Å (91° apart)", "Te4, Te5, Te10 and Te11": "2 In at 2.78 to 2.81 Å (91 to 111° apart) and 1 Ca at 3.22 to 3.31 Å", "Te6, Te7, Te8 and Te9": "3 In at 2.79 to 2.89 Å"}, "shortest_distances_of_other_pairs_Å": {"In–In": 3.66, "Ca–In": 3.7}, "lowest_mixture_of_other_formulas": [{"formula": "In2Te3", "space_group": "Cc", "share_of_atoms": 0.882, "formation_energy_eV_per_atom": -0.42, "structure_is_from": "our own calculations"}, {"formula": "CaTe", "space_group": "Fm-3m", "share_of_atoms": 0.118, "formation_energy_eV_per_atom": -1.927, "structure_is_from": "the Materials Project"}], "energy_above_that_mixture_meV_per_atom": 6}, "structure": {"cell": {"a": 15.385, "b": 15.035, "c": 10.649, "beta": 90.52}, "sites": [["Ca", "4c", 0.1274, 0.0024, 0.2543], ["In", "4c", 0.0377, 0.6623, 0.3291], ["In", "4c", 0.0462, 0.174, 0.8278], ["In", "4c", 0.1439, 0.8604, 0.5736], ["In", "4c", 0.2075, 0.2394, 0.1279], ["In", "4c", 0.216, 0.5243, 0.1569], ["In", "4c", 0.2451, 0.2939, 0.749], ["Te", "2a", 0, 0.0404, 0], ["Te", "2b", 0, 0.9658, 0.5], ["Te", "4c", 0.0541, 0.4897, 0.2508], ["Te", "4c", 0.085, 0.7969, 0.1605], ["Te", "4c", 0.0953, 0.2075, 0.3289], ["Te", "4c", 0.1166, 0.3302, 0.9341], ["Te", "4c", 0.1312, 0.6752, 0.5651], ["Te", "4c", 0.1675, 0.8762, 0.8355], ["Te", "4c", 0.1842, 0.1257, 0.6674], ["Te", "4c", 0.2093, 0.5769, 0.905], ["Te", "4c", 0.2192, 0.4252, 0.5689]], "relaxed_in": "r²SCAN+rVV10", "before_relaxation": {"source": "a guess, made by putting other elements into another crystal's structure, and relaxing or resizing it with learned potentials", "space_group": "C2", "cell": {"a": 15.643, "b": 15.174, "c": 10.759, "beta": 90.18}, "sites": [["Ca", "4c", 0.1224, 0, 0.252], ["In", "4c", 0.039, 0.6637, 0.3301], ["In", "4c", 0.0477, 0.1732, 0.8274], ["In", "4c", 0.1433, 0.8604, 0.5742], ["In", "4c", 0.2051, 0.238, 0.1291], ["In", "4c", 0.2164, 0.5251, 0.1552], ["In", "4c", 0.245, 0.2955, 0.7497], ["Te", "2a", 0, 0.0413, 0], ["Te", "2b", 0, 0.9635, 0.5], ["Te", "4c", 0.0553, 0.4933, 0.2464], ["Te", "4c", 0.0874, 0.7966, 0.161], ["Te", "4c", 0.0929, 0.2025, 0.3268], ["Te", "4c", 0.1167, 0.3279, 0.9347], ["Te", "4c", 0.1286, 0.6762, 0.5647], ["Te", "4c", 0.1722, 0.8749, 0.8332], ["Te", "4c", 0.1867, 0.1276, 0.6704], ["Te", "4c", 0.217, 0.574, 0.9036], ["Te", "4c", 0.226, 0.4285, 0.5734]]}}, "notes_on_the_results": {"notes": ["Through its 6 Te, Ca shares edges with 4 In, and corners with 2 Ca (Ca–Te–Ca 161°) and 4 In. Through its 4 Te, each In shares edges with 0 to 1 Ca and 0 to 1 In, and corners with 0 to 1 Ca and 4 to 6 In (In–Te–In 89 to 112°).", "The relaxed crystal is itself among the listed phases, one built by analogy with a form of CaGa₆Te₁₀.", "No moments survive from a start with parallel spins.", "The band gap is direct, at Γ.", "Its band edges weren't searched for again with spin–orbit coupling, so its gap with that may be too wide."], "on_the_method": {"known_error": "On compounds with a large volume per atom in our tests, it missed measured formation enthalpies by 0.06 eV per atom and volumes by 1.7% on average. Its competing phases and elements may have used any of our builds. Put on one zero, their energies agreed within 0.13 meV per atom in nine of ten, but about one magnetic run in fifty ended in another state."}}, "run_times": {"relaxation_and_ground_state": ["The learned potential PET-MAD, first guess at the structure, which DFT may not use (34 atoms): 18 s on 4 vCPUs (AMD EPYC).", "r²SCAN+rVV10 single point, 2 runs (34 atoms): 17 s (8 k-points) and 62 s (12 k-points, spin-polarised) on 16 vCPUs.", "r²SCAN+rVV10 relaxation, 2 runs (34 atoms): 26 s (32 k-points, 2 steps) and 41 s (12 k-points, 7 steps) on 16 vCPUs (AMD EPYC).", "r²SCAN+rVV10 single point with band energies, 2 runs (34 atoms, 12 k-points): 34 s (bands at 20 k-points) and 46 s (bands at 29 k-points) on 16 vCPUs (AMD EPYC).", "r²SCAN+rVV10+SOC single point with band energies (34 atoms, 8 k-points, bands at 10 k-points): 1.7 min on 16 vCPUs (AMD EPYC).", "Together these used 89 vCPU-minutes."]}}